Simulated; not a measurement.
{"formula": "Sc11Ir4Al9", "space_group": "Cmmm", "property": "plasma frequency and Fermi velocity", "method": {"name": "r²SCAN", "program": "The DFT code and BoltzTraP2 26.3.1", "known_error": "In our tests on 28 metals, its plasma frequencies missed the measured ones by 13% in the median and were mostly too high, most of all in the magnets Fe and FeSn, at 1.7 and 2.6 times the measured."}, "notes": ["BoltzTraP2 interpolated the bands from 1449 irreducible k-points. The sums over the Fermi surface are at 300 K, without spin–orbit coupling. The plasma frequency is Drude's, unscreened. All electrons are taken to have one mean free path λ, which isn't calculated. Correlations that make electrons heavier are left out."], "structure": {"cell": {"a": 13.582, "b": 20.45, "c": 3.237}, "sites": [["Sc", "2a", 0, 0, 0], ["Sc", "4g", 0.3073, 0, 0], ["Sc", "4i", 0, 0.1612, 0], ["Sc", "4i", 0, 0.3741, 0], ["Sc", "8p", 0.2344, 0.1745, 0], ["Ir", "8q", 0.1588, 0.3963, 0.5], ["Al", "2c", 0.5, 0, 0.5], ["Al", "8q", 0.1017, 0.2676, 0.5], ["Al", "8q", 0.147, 0.0699, 0.5]], "relaxed_in": "r²SCAN", "starting_structure": "a calculated one from the Alexandria database"}, "values": {"plasma_frequency_eV": 2.68, "rms_fermi_velocity_1e5_m_per_s": 3.46, "resistivity_times_mean_free_path_1e-16_ohm_m2": 27.3, "lowest_plasma_frequency_eV": 1.62, "highest_plasma_frequency_eV": 3.78, "resistivity_times_mean_free_path_along_best_axis_1e-16_ohm_m2": 16.7, "resistivity_times_mean_free_path_along_worst_axis_1e-16_ohm_m2": 47.6}, "ground_state": {"method": "r²SCAN", "program": "dft", "energy_above_hull_meV_per_atom": 53, "magnetic_order": "none"}, "notes_on_the_results": {"notes": ["The plasma frequency is 3.78 eV along c, 2.18 along a and 1.62 along b, with a root mean square of 2.68. On their own k-mesh, these sums have 0.43 states per eV and atom at the Fermi level.", "The resistivity times λ is 16.7 × 10⁻¹⁶ Ω m² along c, 34.8 along a and 47.6 along b, with a harmonic mean of 27.3."]}, "run_times": {"this_property": ["r²SCAN single point with band energies, 10 runs (24 atoms, 108 k-points): from 16 s (bands at 96 k-points) to 1.7 min (bands at 624 k-points) on 16 vCPUs, summing to 9.7 min.", "BoltzTraP2, band interpolation and Boltzmann transport, 5 runs (24 atoms, 14 bands): from 3 s (36 irreducible k-points) to 13 s (1,449 irreducible k-points) on 4 vCPUs (AMD EPYC), summing to 29 s.", "Together these used 2.6 vCPU-hours."]}}